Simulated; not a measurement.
{"formula": "InAlCl4", "space_group": "Pnma", "property": "surface energy and band edges", "of": {"face": "(2 1 0)", "termination": "Cl, with Cl at 0.34 Å and Cl at 0.91 Å beneath it as cut"}, "method": {"name": "r²SCAN+rVV10 on a slab, with HSE06 for the band edges that are marked so", "program": "dft", "known_error": "In our tests on ten faces, ionisation energies were on average 0.4 eV off in HSE06 and 0.8 in r²SCAN, and up to 1.1 and 1.7 too low (MgO), and seven faces' affinities 0.3 and 0.4 eV off on average, and up to 0.9 and 1.2; the surface energy is untested."}, "notes": ["The cut breaks 7.4 In–Cl (3.14 to 3.34 Å) bonds per nm², for the two new faces together.", "The slab is bare and stoichiometric. A learned potential (PET-OMat) chose its cut and starting positions, from which r²SCAN+rVV10 relaxed it, with its middle held. A reconstruction may have been missed.", "The remaining notes are on the crystal's structure and ground state.", "The gap of a halide in r²SCAN+rVV10 is typically 25 to 35% too narrow, by our tests."], "caution": "The crystal's structure or ground state is in some doubt; see the notes after the results.", "structure": {"cell": {"a": 10.509, "b": 6.948, "c": 9.265}, "sites": [["In", "4c", 0.2013, 0.25, 0.2249], ["Al", "4c", 0.0667, 0.25, 0.6874], ["Cl", "4c", 0.2406, 0.25, 0.566], ["Cl", "4c", 0.4014, 0.25, 0.9473], ["Cl", "8d", 0.0667, 0.0011, 0.8247]], "relaxed_in": "r²SCAN+rVV10", "starting_structure": "a measured one from the Crystallography Open Database", "slab": {"atoms": 120, "thickness_A": 21.0, "surface_cell": {"a": 9.26, "b": 17.42, "gamma": 90.0}}}, "values": {"surface_energy_J_per_m2": 0.14, "ionisation_energy_eV": 7.08, "electron_affinity_eV": 2.84, "ionisation_energy_hse06_eV": 7.41, "electron_affinity_hse06_eV": 2.56, "gap_at_face_eV": 4.24, "tensile_surface_stress_averaged_over_directions_N_per_m": 0.1, "outer_atoms_move_out_from_slab_middle_A": {"Cl": -0.32}}, "ground_state": {"method": "r²SCAN+rVV10", "program": "dft", "energy_above_hull_meV_per_atom": 0, "magnetic_order": "none"}, "notes_on_the_results": {"notes": ["The remaining notes are on the crystal's structure and ground state.", "Its volume ends 5% smaller than in the measured structure from which it began, which is beyond the usual error."]}, "run_times": {"this_property": ["The learned potential PET-OMat, first guess at the structure, which DFT may not use (24 atoms): 12 s on 4 vCPUs (Intel Xeon).", "The learned potential PET-OMat, screening and relaxations of candidate slabs, 4 runs: from 2.1 min (at most 128 atoms, 1 face) to 9.6 min (at most 128 atoms, 12 faces) on 16 vCPUs, summing to 18 min.", "r²SCAN+rVV10 relaxation in a fixed cell, 9 runs (cell with vacuum): from 18 s (48 atoms, 6 k-points, 6 steps) to 3.1 min (120 atoms, 2 k-points, 8 steps) on 16 vCPUs, summing to 9.9 min.", "r²SCAN+rVV10 single point, 14 runs: from 12 s (24 atoms, 36 k-points) to 1.8 min (120 atoms, 6 k-points, cell with vacuum) on 16 vCPUs, summing to 8.1 min.", "r²SCAN+rVV10 single point, 2 runs (24 atoms): 29 s (3×3×3 k-mesh) and 54 s (18 k-points) on 4 vCPUs (Intel Xeon).", "r²SCAN+rVV10 single point with band energies, 4 runs (cell with vacuum): from 62 s (72 atoms, 6 k-points, bands at 14 k-points) to 4.0 min (120 atoms, 6 k-points, bands at 12 k-points) on 16 vCPUs, summing to 8.3 min.", "r²SCAN+rVV10 single point with band energies (24 atoms, 12 k-points, bands at 1 k-point): 26 s on 4 vCPUs (Intel Xeon).", "HSE06 single point with band energies (24 atoms, 12 k-points, bands at 2 k-points): 13 s on 32 vCPUs (AMD EPYC).", "HSE06 single point, 4 runs (cell with vacuum): from 61 s (48 atoms, 4 k-points) to 2.1 min (72 atoms, 2 k-points) on 16 vCPUs (Intel Xeon), summing to 6.4 min.", "Together these used 14 vCPU-hours.", "These runs were for 5 cuts of its faces together."]}}